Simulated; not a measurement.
{"formula": "Ti3ZnGa2", "space_group": "P4/mmm", "property": "electric field gradients and quadrupole couplings", "method": {"name": "r²SCAN", "program": "dft", "known_error": "In our tests on 74 crystals, none a known magnet or with a U, 83 quadrupole couplings lay typically 10% from the measured ones, but small ones can be far off, and in four salts with nearly degenerate d orbitals Fe's Mössbauer splittings were mostly 1.6 to 3 times too large."}, "notes": ["The gradients are for atoms at rest. Vzz is the tensor's principal value of largest size. A coupling is the size of eQVzz/h, for the isotope's tabulated quadrupole moment Q (Stone, IAEA, INDC(NDS)-0833, 2021). A site's number counts its element's sites in the structure's order.", "The gradients are those of the magnetic state, whose order, uneven filling of the orbitals or slight distortion can give a site a gradient or an asymmetry that the structure's symmetry forbids. Where it makes a site's atoms differ, the largest is given. An NQR line leaves out the hyperfine field of that order, which would split it.", "The remaining notes are on the crystal's structure and ground state.", "r²SCAN can give a metal moments that are too large, or that the real one lacks, and can choose the wrong order."], "caution": "Some of these results are doubtful; see the notes after them.", "structure": {"cell": {"a": 2.799, "c": 11.864}, "sites": [["Ti", "1a", 0, 0, 0], ["Ti", "2g", 0, 0, 0.3342], ["Zn", "1d", 0.5, 0.5, 0.5], ["Ga", "2h", 0.5, 0.5, 0.1662]], "relaxed_in": "r²SCAN", "starting_structure": "a calculated one from the Alexandria database"}, "values": {"sites": {"Ti1": {"Vzz_1e21_V_per_m2": 3.04, "asymmetry": 0.0, "isotope": "49Ti", "quadrupole_coupling_size_MHz": 18.2, "highest_NQR_line_MHz": 3.89}, "Ti2": {"Vzz_1e21_V_per_m2": 1.02, "asymmetry": 0.0, "isotope": "49Ti", "quadrupole_coupling_size_MHz": 6.08, "highest_NQR_line_MHz": 1.3}, "Zn": {"Vzz_1e21_V_per_m2": -4.7, "asymmetry": 0.0, "isotope": "67Zn", "quadrupole_coupling_size_MHz": 13.9, "highest_NQR_line_MHz": 4.16}, "Ga": {"Vzz_1e21_V_per_m2": -8.91, "asymmetry": 0.0, "Vzz_axis": "along c", "isotope": "69Ga", "quadrupole_coupling_size_MHz": 36.8, "highest_NQR_line_MHz": 18.4}}}, "ground_state": {"method": "r²SCAN", "program": "dft", "energy_above_hull_meV_per_atom": 24, "magnetic_order": "antiferromagnetic", "kind_of_order_is_decided_in_this_method": false}, "notes_on_the_results": {"notes": ["By Löwdin's projections, Ga's p orbital along the axis of Vzz holds 1.05 electrons, and the two across it 0.76 each on average. These counts move charge from anions to cations, so they compare only between sites with like neighbours, and to about 0.03 electron. In our tests such counts followed large changes of a gradient, but not always those of about 10%.", "At Ti1, Ti2 and Zn, a coarser mesh of k-points may change the gradient by up to a quarter, or by 0.04 × 10²¹ V/m² where it is small.", "The remaining notes are on the crystal's structure and ground state.", "The magnetic order is undecided, since the lowest states are too close to rank with confidence."]}, "run_times": {"this_property": ["r²SCAN single point with electric field gradients, 5 runs (12 atoms, spin-polarised): from 33 s (676 k-points) to 5.2 min (1,024 k-points) on 16 vCPUs (AMD EPYC), summing to 8.5 min.", "r²SCAN single point, 2 runs (12 atoms, 800 k-points, spin-polarised): 36 to 56 s each on 16 vCPUs (AMD EPYC).", "Together these used 2.7 vCPU-hours."]}}